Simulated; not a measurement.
{"formula": "Rh2Cm2O7", "space_group": "Fd-3m", "property": "electric field gradients and quadrupole couplings", "method": {"name": "r²SCAN", "program": "dft", "known_error": "In our tests on 74 crystals, none a known magnet or with a U, 83 quadrupole couplings lay typically 10% from the measured ones, but small ones can be far off, and in four salts with nearly degenerate d orbitals Fe's Mössbauer splittings were mostly 1.6 to 3 times too large."}, "notes": ["The gradients are for atoms at rest. Vzz is the tensor's principal value of largest size. A coupling is the size of eQVzz/h, for the isotope's tabulated quadrupole moment Q (Stone, IAEA, INDC(NDS)-0833, 2021). A site's number counts its element's sites in the structure's order.", "Spin–orbit coupling is left out, which can move the gradients at and beside Cm. In our tests it moved some heavy elements' by next to nothing, and Bi's in Bi₂Se₃ by over half.", "The gradients are those of the magnetic state, whose order, uneven filling of the orbitals or slight distortion can give a site a gradient or an asymmetry that the structure's symmetry forbids. Where it makes a site's atoms differ, the largest is given. An NQR line leaves out the hyperfine field of that order, which would split it.", "The remaining notes are on the crystal's structure and ground state.", "Nearly all the compounds of Cm from which the hull is built are copies of like elements' compounds, so a missing competing phase is likelier than usual.", "Without a U, r²SCAN can turn an insulating oxide or halide with moments into a metal.", "The magnetic orders were compared without spin–orbit coupling, which is strong on Rh, and can change which is lowest.", "r²SCAN can give a metal moments that are too large, or that the real one lacks, and can choose the wrong order."], "caution": "Some of these results are doubtful; see the notes after them.", "structure": {"origin_choice": 2, "cell": {"a": 10.291}, "sites": [["Rh", "16c", 0, 0, 0], ["Cm", "16d", 0.5, 0.5, 0.5], ["O", "8b", 0.375, 0.375, 0.375], ["O", "48f", 0.3326, 0.125, 0.125]], "relaxed_in": "r²SCAN", "starting_structure": "a guess, made by putting other elements into another crystal's structure, with its cell estimated from like compounds, by learned potentials and a fit to DFT's volumes"}, "values": {"sites": {"Rh": {"Vzz_1e21_V_per_m2": -6.58, "asymmetry": 0.0}, "Cm": {"Vzz_1e21_V_per_m2": null}, "O1": {"Vzz_1e21_V_per_m2": 0.0}, "O2": {"Vzz_1e21_V_per_m2": 7.46, "asymmetry": 0.58, "Vzz_axis": "along ⟨110⟩", "isotope": "17O", "quadrupole_coupling_size_MHz": 4.62, "highest_NQR_line_MHz": 1.31}}}, "ground_state": {"method": "r²SCAN", "program": "dft", "energy_above_hull_meV_per_atom": 0, "magnetic_order": "ferrimagnetic", "kind_of_order_is_decided_in_this_method": false}, "notes_on_the_results": {"notes": ["In 10²¹ V/m², Vzz comes out as −48.2 (asymmetry 0.00) at Cm. That isn't given as a value, since the f shell may be partly filled, and this calculation can't be relied on for which of its orbitals are filled.", "By Löwdin's projections, O2's p orbital along the axis of Vzz holds 1.51 electrons, and the two across it 1.69 each on average. These counts move charge from anions to cations, so they compare only between sites with like neighbours, and to about 0.03 electron. In our tests an imbalance of under 0.2 electron followed the gradient poorly.", "At Rh, a coarser mesh of k-points may change the gradient by up to a quarter, or by 0.04 × 10²¹ V/m² where it is small.", "The remaining notes are on the crystal's structure and ground state.", "The magnetic order is undecided, since the lowest states are too close to rank with confidence."]}, "run_times": {"this_property": ["r²SCAN single point with electric field gradients, 2 runs (22 atoms, spin-polarised): 27 s (7×7×7 k-mesh) and 40 s (9×9×9 k-mesh) on 16 vCPUs (Intel Xeon).", "r²SCAN single point (22 atoms, 432 k-points, spin-polarised): 32 s on 16 vCPUs (Intel Xeon).", "Together these used 26 vCPU-minutes."]}}